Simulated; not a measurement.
{"formula": "Ti2Ga3", "space_group": "P4/m", "property": "surface energy and work function", "of": {"face": "(1 2 1)", "termination": "Ti2Ga3, with Ti2Ga3 at 2.28 Å beneath it as cut"}, "method": {"name": "r²SCAN on a slab", "program": "dft", "known_error": "In our r²SCAN tests, work functions were 0.2 eV too low on average and up to 0.7 (37 faces of 16 crystals), and five elements' mean surface energies within 21% of measurement; compounds' are untested."}, "notes": ["The surface stress is rough: in our test on one face of a metal, it went from 0.8 to 1.9 N/m with the mesh and the thickness.", "The slab is bare and stoichiometric. A learned potential (PET-OMat) chose its cut and starting positions, from which r²SCAN relaxed it. A reconstruction may have been missed, and no other thickness was tried."], "caution": "The crystal's structure or ground state is in some doubt; see the notes after the results.", "values": {"surface_energy_J_per_m2": 1.5, "work_function_eV": 4.37, "tensile_surface_stress_averaged_over_directions_N_per_m": 2.0, "outer_atoms_move_out_from_slab_middle_A": {"Ti": -0.13, "Ga": {"least": 0.09, "greatest": 0.2}}}, "structure": {"cell": {"a": 6.238, "c": 3.979}, "sites": [["Ti", "4j", 0.1962, 0.3728, 0], ["Ga", "1a", 0, 0, 0], ["Ga", "1d", 0.5, 0.5, 0.5], ["Ga", "4k", 0.1042, 0.6826, 0.5]], "relaxed_in": "r²SCAN", "starting_structure": "a measured one from the Crystallography Open Database", "slab": {"atoms": 50, "thickness_A": 11.4, "surface_cell": {"a": 7.4, "b": 9.68, "gamma": 108.8}}}, "ground_state": {"method": "r²SCAN", "program": "dft", "energy_above_hull_meV_per_atom": 0, "magnetic_order": "none"}, "notes_on_the_results": {"notes": ["The cut breaks 26.6 Ti–Ga (2.63 to 2.86 Å), 13.3 Ga–Ga (2.62 to 2.95 Å) and 4.4 Ti–Ti (2.90 to 2.92 Å) bonds per nm², for the two new faces together.", "The remaining notes are on the crystal's structure and ground state.", "Learned potentials relaxed some other structures of this formula and put them higher, and DFT didn't calculate them, so one may still be lower."]}, "run_times": {"this_property": ["The learned potential PET-OMat, first guess at the structure, which DFT may not use (10 atoms): 9 s on 4 vCPUs (Intel Xeon).", "The learned potential PET-OMat, screening and relaxations of candidate slabs, 3 runs (at most 112 atoms): from 52 s (1 face) to 3.3 min (14 faces) on 16 vCPUs (AMD EPYC), summing to 5.1 min.", "r²SCAN relaxation in a fixed cell, 5 runs (cell with vacuum): from 56 s (50 atoms, 20 k-points, 5 steps) to 2.4 min (60 atoms, 25 k-points, 6 steps) on 16 vCPUs, summing to 7.0 min.", "r²SCAN single point (50 atoms, 48 k-points, cell with vacuum): 5 s on one H100 GPU.", "r²SCAN single point, 4 runs: from 51 s (10 atoms, 1,470 k-points) to 2.5 min (30 atoms, 98 k-points, cell with vacuum) on 4 vCPUs (Intel Xeon), summing to 7.7 min.", "r²SCAN single point, 5 runs: from 33 s (10 atoms, 1,386 k-points) to 2.1 min (60 atoms, 49 k-points, cell with vacuum) on 16 vCPUs (AMD EPYC), summing to 6.1 min.", "Together these used 5.4 vCPU-hours and 5 s of an H100.", "These runs were for 5 cuts of its faces together."]}}